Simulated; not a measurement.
{"formula": "Dy2Zn(SO4)2(TeO3)2", "space_group": "P-1", "property": "elastic stiffness", "method": {"name": "r²SCAN, from the stresses under strains of about 1% with the atoms relaxed, at 0 K", "program": "our DFT code", "known_error": "In our tests of r²SCAN on semiconductors and insulators without moments, the bulk modulus was typically 6% from the measured one (167 crystals), and the shear modulus 4%, mostly too high (57)."}, "notes": ["The constants are the independent ones, in Voigt's notation, with x along a and y in the plane of a and b.", "The first three moduli are a polycrystal's, as Hill's means of Reuss's and Voigt's bounds, and they give the sound speeds and the Debye temperature. The hydrostatic bulk modulus is a single crystal's, in the limit of zero pressure. The minimum conductivity is Cahill's estimate of what vibrations alone would carry in the same solid fully disordered, at high temperature, and isn't the crystal's.", "An elastically stable crystal can still have unstable vibrations.", "With 4f held in the core, any softening from those electrons' order or their response to a strain is left out. In our tests on 19 such crystals of trivalent lanthanides, eight of them elements, the bulk modulus was typically 4% from the measured one.", "The values leave out spin–orbit coupling.", "The remaining notes are on the crystal's structure and ground state.", "Dy is calculated as trivalent, with its 4f electrons held in the core, so their moment and levels are left out. Its PAW file is pslibrary's, regenerated with an added f projector that was set by agreement with VASP.", "The gap in r²SCAN is usually too narrow, but the 4f levels that are left out, above all Pr's and Tb's, can really lie inside a wide gap, and make the real one narrower still.", "The ground state's values with spin–orbit coupling are our DFT code's without it, plus the changes that VASP finds in r²SCAN, since our DFT code can't add it with our PAW files that hold 4f electrons in the core."], "structure": {"cell": {"a": 5.246, "b": 7.798, "c": 8.077, "alpha": 64.27, "beta": 73.23, "gamma": 85.52}, "sites": [["Dy", "2i", 0.0782, 0.2515, 0.5175], ["Zn", "1a", 0, 0, 0], ["Te", "2i", 0.4843, 0.7264, 0.1616], ["S", "2i", 0.2394, 0.7534, 0.7491], ["O", "2i", 0.1079, 0.5911, 0.7524], ["O", "2i", 0.1323, 0.7705, 0.9302], ["O", "2i", 0.1784, 0.924, 0.587], ["O", "2i", 0.2491, 0.5601, 0.395], ["O", "2i", 0.2489, 0.9231, 0.1676], ["O", "2i", 0.2789, 0.1937, 0.7473], ["O", "2i", 0.4708, 0.2675, 0.2861]], "relaxed_in": "r²SCAN", "starting_structure": "a calculated one from the Materials Project"}, "values": {"bulk_modulus_GPa": 52.8, "shear_modulus_GPa": 32.1, "young_modulus_GPa": 80.0, "poisson_ratio": 0.25, "elastically_stable": true, "elastic_constants_GPa": {"C11": 115, "C12": 23.9, "C13": 40.1, "C22": 108, "C23": 37.1, "C33": 82.8, "C44": 40.1, "C55": 41.1, "C66": 26.7, "C14": 7.6, "C15": -9.5, "C16": 17.1, "C24": 0.1, "C25": -9.1, "C26": -2.0, "C34": 8.4, "C35": -0.9, "C36": 11.6, "C45": 4.7, "C46": -3.0, "C56": 7.9}, "density_g_per_cm3": 5.45, "hydrostatic_bulk_modulus_GPa": 49.2, "bulk_modulus_bounds_GPa": [49.2, 56.5], "shear_modulus_bounds_GPa": [28.9, 35.2], "universal_anisotropy_index": 1.2, "bulk_over_shear_modulus": 1.65, "young_moduli_along_x_y_z_GPa": [83.7, 87.4, 57.2], "linear_compressibilities_along_x_y_z_per_TPa": [6.92, 5.14, 8.29], "longitudinal_sound_speed_km_per_s": 4.19, "transverse_sound_speed_km_per_s": 2.43, "mean_sound_speed_km_per_s": 2.69, "debye_temperature_K": 336, "minimum_lattice_thermal_conductivity_W_per_m_K": 0.88}, "ground_state": {"method": "r²SCAN", "program": "our DFT code", "energy_above_hull_meV_per_atom": 0, "magnetic_order_without_4f_moments": "none"}, "run_times": {"this_property": ["Our DFT code, r²SCAN relaxation in a fixed cell for the elastic constants, 13 runs (21 atoms, 80 k-points): from 20 s (3 steps) to 38 s (7 steps) on 16 vCPUs (AMD EPYC), summing to 6.9 min."]}}